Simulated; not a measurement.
{"series": "Responses to fields and strains: Al0.67Sc0.33N with 1 X on cation sites and 1 C on anion sites, in a cell of 48 formula units, stress-free", "what_changes": "the element X", "about": "These values are gathered from the members' own records, and the series may have further members that aren't given here. A pair of members is compared in the methods that have both. The methods disagree on it if two put it in opposite orders, each by more than any stated margin, and it's otherwise too close to tell if one is within that margin. Signs are counted likewise. A percentage is null where the mean size is within the margin. Agreement between methods doesn't show that they're right.", "quantities": [{"quantity": "the wurtzite phase's static permittivity along c", "methods_and_checks": ["DFT, for one domain at 0 K, from structures that the learned potential PET-MAD proposed. Each functional has its own relaxations. Against measurements, the static permittivity of stress-free cells in r²SCAN+rVV10 had errors of −35 to +15% (9 values) in AlN and its alloys."], "members": [{"member": "Si", "r²SCAN+rVV10": 13.39, "r²SCAN": 13.36, "PBEsol": 14.42, "LDA": 14.26, "HSE06": 13.23}, {"member": "Ti", "r²SCAN+rVV10": 13.48, "r²SCAN": 13.43, "PBEsol": 14.55, "LDA": 14.41, "HSE06": 13.31}, {"member": "Hf", "r²SCAN+rVV10": 13.85, "r²SCAN": 13.78, "PBEsol": 15.02, "LDA": 14.92, "HSE06": 13.7}], "agreement": {"margin": 0.05, "all methods": {"on_each_member's_sign": {"agree": 3, "disagree": 0}, "on_each_pair's_order": {"agree": 3, "disagree": 0}}, "r²SCAN against r²SCAN+rVV10": {"on_each_member's_sign": {"agree": 3, "disagree": 0}, "on_each_pair's_order": {"agree": 3, "disagree": 0}, "mean_difference": -0.05, "mean_absolute_difference_as_percent_of_the_mean_size": 0.4, "mean_absolute_difference_in_changes_between_members_as_percent_of_their_mean_size": 8.7}, "PBEsol against r²SCAN+rVV10": {"on_each_member's_sign": {"agree": 3, "disagree": 0}, "on_each_pair's_order": {"agree": 3, "disagree": 0}, "mean_difference": 1.09, "mean_absolute_difference_as_percent_of_the_mean_size": 8.0, "mean_absolute_difference_in_changes_between_members_as_percent_of_their_mean_size": 30.4}, "LDA against r²SCAN+rVV10": {"on_each_member's_sign": {"agree": 3, "disagree": 0}, "on_each_pair's_order": {"agree": 3, "disagree": 0}, "mean_difference": 0.957, "mean_absolute_difference_as_percent_of_the_mean_size": 7.0, "mean_absolute_difference_in_changes_between_members_as_percent_of_their_mean_size": 43.5}, "HSE06 against r²SCAN+rVV10": {"on_each_member's_sign": {"agree": 3, "disagree": 0}, "on_each_pair's_order": {"agree": 3, "disagree": 0}, "mean_difference": -0.16, "mean_absolute_difference_as_percent_of_the_mean_size": 1.2, "mean_absolute_difference_in_changes_between_members_as_percent_of_their_mean_size": 4.3}}}, {"quantity": "the wurtzite phase's e33, in C/m²", "methods_and_checks": ["DFT, for one domain at 0 K, from structures that the learned potential PET-MAD proposed. Each functional has its own relaxations. Against measurements, the constants e of stress-free cells in r²SCAN+rVV10 had errors of −13 to +24% (14 values) in AlN and its alloys."], "members": [{"member": "Si", "r²SCAN+rVV10": 2.55, "r²SCAN": 2.45, "PBEsol": 2.72, "LDA": 2.89, "HSE06": 2.56}, {"member": "Ti", "r²SCAN+rVV10": 2.62, "r²SCAN": 2.51, "PBEsol": 2.81, "LDA": 2.98, "HSE06": 2.63}, {"member": "Hf", "r²SCAN+rVV10": 2.76, "r²SCAN": 2.63, "PBEsol": 2.97, "LDA": 3.15, "HSE06": 2.77}], "agreement": {"margin": 0.015, "all methods": {"on_each_member's_sign": {"agree": 3, "disagree": 0}, "on_each_pair's_order": {"agree": 3, "disagree": 0}}, "r²SCAN against r²SCAN+rVV10": {"on_each_member's_sign": {"agree": 3, "disagree": 0}, "on_each_pair's_order": {"agree": 3, "disagree": 0}, "mean_difference": -0.113, "mean_absolute_difference_as_percent_of_the_mean_size": 4.3, "mean_absolute_difference_in_changes_between_members_as_percent_of_their_mean_size": 14.3}, "PBEsol against r²SCAN+rVV10": {"on_each_member's_sign": {"agree": 3, "disagree": 0}, "on_each_pair's_order": {"agree": 3, "disagree": 0}, "mean_difference": 0.19, "mean_absolute_difference_as_percent_of_the_mean_size": 7.2, "mean_absolute_difference_in_changes_between_members_as_percent_of_their_mean_size": 19.0}, "LDA against r²SCAN+rVV10": {"on_each_member's_sign": {"agree": 3, "disagree": 0}, "on_each_pair's_order": {"agree": 3, "disagree": 0}, "mean_difference": 0.363, "mean_absolute_difference_as_percent_of_the_mean_size": 13.7, "mean_absolute_difference_in_changes_between_members_as_percent_of_their_mean_size": 23.8}, "HSE06 against r²SCAN+rVV10": {"on_each_member's_sign": {"agree": 3, "disagree": 0}, "on_each_pair's_order": {"agree": 3, "disagree": 0}, "mean_difference": 0.01, "mean_absolute_difference_as_percent_of_the_mean_size": 0.4, "mean_absolute_difference_in_changes_between_members_as_percent_of_their_mean_size": 0.0}}}, {"quantity": "the wurtzite phase's d33 with its plane clamped, in pm/V", "methods_and_checks": ["DFT, for one domain at 0 K, from structures that the learned potential PET-MAD proposed. Each functional has its own relaxations. Against measurements, the constants d of stress-free cells in r²SCAN+rVV10 had errors of −22 to +28% (9 values) in AlN and its alloys."], "members": [{"member": "Si", "r²SCAN+rVV10": 12.14, "r²SCAN": 11.43, "PBEsol": 14.63, "LDA": 15.34, "HSE06": 12.27}, {"member": "Ti", "r²SCAN+rVV10": 12.99, "r²SCAN": 12.18, "PBEsol": 15.84, "LDA": 16.66, "HSE06": 13.09}, {"member": "Hf", "r²SCAN+rVV10": 14.0, "r²SCAN": 13.11, "PBEsol": 17.22, "LDA": 17.99, "HSE06": 14.25}], "agreement": {"margin": 0.05, "all methods": {"on_each_member's_sign": {"agree": 3, "disagree": 0}, "on_each_pair's_order": {"agree": 3, "disagree": 0}}, "r²SCAN against r²SCAN+rVV10": {"on_each_member's_sign": {"agree": 3, "disagree": 0}, "on_each_pair's_order": {"agree": 3, "disagree": 0}, "mean_difference": -0.803, "mean_absolute_difference_as_percent_of_the_mean_size": 6.2, "mean_absolute_difference_in_changes_between_members_as_percent_of_their_mean_size": 9.7}, "PBEsol against r²SCAN+rVV10": {"on_each_member's_sign": {"agree": 3, "disagree": 0}, "on_each_pair's_order": {"agree": 3, "disagree": 0}, "mean_difference": 2.85, "mean_absolute_difference_as_percent_of_the_mean_size": 21.9, "mean_absolute_difference_in_changes_between_members_as_percent_of_their_mean_size": 39.2}, "LDA against r²SCAN+rVV10": {"on_each_member's_sign": {"agree": 3, "disagree": 0}, "on_each_pair's_order": {"agree": 3, "disagree": 0}, "mean_difference": 3.62, "mean_absolute_difference_as_percent_of_the_mean_size": 27.8, "mean_absolute_difference_in_changes_between_members_as_percent_of_their_mean_size": 42.5}, "HSE06 against r²SCAN+rVV10": {"on_each_member's_sign": {"agree": 3, "disagree": 0}, "on_each_pair's_order": {"agree": 3, "disagree": 0}, "mean_difference": 0.16, "mean_absolute_difference_as_percent_of_the_mean_size": 1.2, "mean_absolute_difference_in_changes_between_members_as_percent_of_their_mean_size": 8.1}}}, {"quantity": "the wurtzite phase's thickness coupling kt², in %", "methods_and_checks": ["DFT, for one domain at 0 K, from structures that the learned potential PET-MAD proposed. Each functional has its own relaxations. Against measurements, the coupling of stress-free cells in r²SCAN+rVV10 had errors of −4 to +94% (7 values) in AlN and its alloys."], "members": [{"member": "Si", "r²SCAN+rVV10": 20.7, "r²SCAN": 19.1, "PBEsol": 23.8, "LDA": 26.0, "HSE06": 21.2}, {"member": "Ti", "r²SCAN+rVV10": 22.2, "r²SCAN": 20.4, "PBEsol": 25.7, "LDA": 28.0, "HSE06": 22.6}, {"member": "Hf", "r²SCAN+rVV10": 23.9, "r²SCAN": 22.0, "PBEsol": 27.8, "LDA": 30.0, "HSE06": 24.6}], "agreement": {"margin": 0.15, "all methods": {"on_each_member's_sign": {"agree": 3, "disagree": 0}, "on_each_pair's_order": {"agree": 3, "disagree": 0}}, "r²SCAN against r²SCAN+rVV10": {"on_each_member's_sign": {"agree": 3, "disagree": 0}, "on_each_pair's_order": {"agree": 3, "disagree": 0}, "mean_difference": -1.77, "mean_absolute_difference_as_percent_of_the_mean_size": 7.9, "mean_absolute_difference_in_changes_between_members_as_percent_of_their_mean_size": 9.4}, "PBEsol against r²SCAN+rVV10": {"on_each_member's_sign": {"agree": 3, "disagree": 0}, "on_each_pair's_order": {"agree": 3, "disagree": 0}, "mean_difference": 3.5, "mean_absolute_difference_as_percent_of_the_mean_size": 15.7, "mean_absolute_difference_in_changes_between_members_as_percent_of_their_mean_size": 25.0}, "LDA against r²SCAN+rVV10": {"on_each_member's_sign": {"agree": 3, "disagree": 0}, "on_each_pair's_order": {"agree": 3, "disagree": 0}, "mean_difference": 5.73, "mean_absolute_difference_as_percent_of_the_mean_size": 25.7, "mean_absolute_difference_in_changes_between_members_as_percent_of_their_mean_size": 25.0}, "HSE06 against r²SCAN+rVV10": {"on_each_member's_sign": {"agree": 3, "disagree": 0}, "on_each_pair's_order": {"agree": 3, "disagree": 0}, "mean_difference": 0.533, "mean_absolute_difference_as_percent_of_the_mean_size": 2.4, "mean_absolute_difference_in_changes_between_members_as_percent_of_their_mean_size": 9.4}}}, {"quantity": "the wurtzite phase's C33, in GPa", "methods_and_checks": ["DFT, for one domain at 0 K, from structures that the learned potential PET-MAD proposed. Each functional has its own relaxations. Against measurements, the stiffness of stress-free cells in r²SCAN+rVV10 had errors of −16 to +14% (19 values) in AlN and its alloys."], "members": [{"member": "Si", "r²SCAN+rVV10": 211.0, "r²SCAN": 214.0, "PBEsol": 186.0, "LDA": 189.0, "HSE06": 209.0}, {"member": "Ti", "r²SCAN+rVV10": 202.0, "r²SCAN": 206.0, "PBEsol": 177.0, "LDA": 179.0, "HSE06": 201.0}, {"member": "Hf", "r²SCAN+rVV10": 197.0, "r²SCAN": 201.0, "PBEsol": 172.0, "LDA": 175.0, "HSE06": 195.0}], "agreement": {"margin": 1.5, "all methods": {"on_each_member's_sign": {"agree": 3, "disagree": 0}, "on_each_pair's_order": {"agree": 3, "disagree": 0}}, "r²SCAN against r²SCAN+rVV10": {"on_each_member's_sign": {"agree": 3, "disagree": 0}, "on_each_pair's_order": {"agree": 3, "disagree": 0}, "mean_difference": 3.67, "mean_absolute_difference_as_percent_of_the_mean_size": 1.8, "mean_absolute_difference_in_changes_between_members_as_percent_of_their_mean_size": 7.1}, "PBEsol against r²SCAN+rVV10": {"on_each_member's_sign": {"agree": 3, "disagree": 0}, "on_each_pair's_order": {"agree": 3, "disagree": 0}, "mean_difference": -25.0, "mean_absolute_difference_as_percent_of_the_mean_size": 12.3, "mean_absolute_difference_in_changes_between_members_as_percent_of_their_mean_size": 0.0}, "LDA against r²SCAN+rVV10": {"on_each_member's_sign": {"agree": 3, "disagree": 0}, "on_each_pair's_order": {"agree": 3, "disagree": 0}, "mean_difference": -22.3, "mean_absolute_difference_as_percent_of_the_mean_size": 11.0, "mean_absolute_difference_in_changes_between_members_as_percent_of_their_mean_size": 7.1}, "HSE06 against r²SCAN+rVV10": {"on_each_member's_sign": {"agree": 3, "disagree": 0}, "on_each_pair's_order": {"agree": 3, "disagree": 0}, "mean_difference": -1.67, "mean_absolute_difference_as_percent_of_the_mean_size": 0.8, "mean_absolute_difference_in_changes_between_members_as_percent_of_their_mean_size": 7.1}}}]}